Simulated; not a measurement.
{"formula": "MgV2O6", "space_group": "Amm2", "property": "piezoelectric response", "method": {"name": "r²SCAN, from the Berry phases and stresses of strained cells, the Born charges and the vibrations at Γ, at 0 K", "program": "dft", "known_error": "In our tests of r²SCAN on three crystals like wurtzite, d₃₃ was 2 to 20% from the measured one, and a soft crystal's coefficients, or those whose electrons' and atoms' parts largely cancel, can be much further off."}, "notes": ["The coefficients are the independent ones of one domain, in Voigt's notation, with x along a and y in the plane of a and b. e is for a held strain, and d for a free crystal. Both change sign in the inverted crystal.", "The remaining notes are on the crystal's structure and ground state.", "In our tests on thirteen oxides of pentavalent V, the gap in r²SCAN was from 13% narrower than the measured one to 30% wider, and more often wider."], "caution": "The crystal's structure or ground state is in some doubt; see the notes after the results.", "structure": {"cell": {"a": 5.134, "b": 5.42, "c": 9.587}, "sites": [["Mg", "2a", 0, 0, 0], ["V", "2a", 0, 0, 0.3756], ["V", "2b", 0.5, 0, 0.4986], ["O", "2a", 0, 0, 0.205], ["O", "2b", 0.5, 0, 0.6624], ["O", "8f", 0.2426, 0.2228, 0.44]], "relaxed_in": "r²SCAN", "starting_structure": "a calculated one from the Materials Project"}, "values": {"largest_longitudinal_e_C_per_m2": 0.32, "largest_longitudinal_d_pC_per_N": 7.4, "largest_shear_d_pC_per_N": 18.2, "size_of_hydrostatic_d_pC_per_N": 2.9, "largest_longitudinal_g_mV_m_per_N": 163, "largest_thickness_coupling_k2_percent": 3.3, "largest_shear_thickness_coupling_k2_percent": 6.3, "largest_clamped_film_e31f_C_per_m2": 0.36, "largest_harvesting_figure_GPa": 3.3, "e_C_per_m2": {"e15": 0.02, "e24": -0.16, "e31": 0.09, "e32": -0.16, "e33": 0.32}, "d_pC_per_N": {"d15": 3.7, "d24": -18.2, "d31": 0.2, "d32": -3.5, "d33": 6.3}, "elastic_constants_GPa": {"C11": 216, "C12": 30.2, "C13": 24.4, "C22": 138, "C23": 51.5, "C33": 79.4, "C44": 8.9, "C55": 5.7, "C66": 21.3}}, "ground_state": {"method": "r²SCAN", "program": "dft", "energy_above_hull_meV_per_atom": 81, "magnetic_order": "none"}, "notes_on_the_results": {"notes": ["The longitudinal e is largest in size along c, at +0.32 C/m². Of that, −0.07 comes from the electrons with the atoms held, and +0.39 from the atoms' shifts, to which the vibration at 1076 cm⁻¹ (74% O and 26% V, by kinetic energy) gives +0.32.", "A plate's most nearly longitudinal thickness vibration has a coupling k² of up to 3.3%, with the plate's normal along c. Along it, the static permittivity with the cell held is 4.3, and the stiffness against stretching is 79 GPa. A shear thickness vibration's k² is up to 6.3%, with the normal along b. Its motion is along (x, y, z) = (0.00, 0.00, 1.00), with an e of 0.16 C/m² in size and a stiffness at zero field of 8.9 GPa. The static permittivity along that normal is 4.9.", "In a film that its substrate holds in the plane, the transverse coefficient e₃₁,f, which is the charge on its faces for a stretch in the plane, is up to 0.36 C/m² in size, with the film's normal along c. With that normal, e₃₁,f is −0.36 C/m² for a stretch along (x, y, z) = (0.00, 1.00, 0.00), against −0.01 for one across that. Of the −0.36, +0.08 comes from the electrons with the atoms held, and −0.44 from the atoms' shifts, to which the vibration at 383 cm⁻¹ (64% Mg, 21% V and 15% O, by kinetic energy) gives −0.45. The harvesting figure e₃₁,f²/ε is up to 3.3 GPa, with the normal along c, where the film's relative permittivity is 4.5.", "In size, the largest longitudinal d is 7.4 pC/N, along (x, y, z) = (0.00, 0.86, 0.51). The largest voltage coefficient g of a plate with electrodes on its faces, which is d over the free crystal's permittivity, both along its normal, is 163 mV m/N, along (x, y, z) = (0.00, 0.85, 0.52). The largest shear coefficient of any cut is 18.2 pC/N in size, with the field along b, and the shear in a plane that contains the field. The hydrostatic coefficient, which is the polarisation that an equal pressure on all sides gives, is 2.9 pC/N in size. For a field along the polar axis, in whichever sense gives the larger result, the least of the three principal strain coefficients is −3.5 pC/N.", "The remaining notes are on the crystal's structure and ground state.", "The crystal lies 81 meV per atom above another structure of this formula, one built by analogy with a form of NiV₂O₆, in space group C2/c.", "Another structure of this formula, a measured one (COD 1522587) in space group C2/m, lies 68 meV per atom below the crystal."]}, "run_times": {"this_property": ["r²SCAN DFPT Γ-point phonons, permittivity and Born charges with their ground state (9 atoms, 120 k-points, further k-points of its own for the field's response): 16 s on 16 vCPUs (AMD EPYC).", "r²SCAN single point with Berry-phase polarisation, 7 runs (9 atoms, 5×5×5 k-mesh): 7 to 15 s each on 4 vCPUs, summing to 72 s.", "Together these used 9.1 vCPU-minutes."]}}